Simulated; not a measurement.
{"formula": "Li3Ce2HfS6", "space_group": "C2/m", "property": "band gap", "method": {"name": "HSE06, without phonons or spin–orbit coupling", "program": "dft", "known_error": "In our tests HSE06 left no gap in two magnets that are measured to have one of about 1 eV or more."}, "notes": ["The calculation keeps the crystal's symmetry, so it could miss a gap that needs orbitals or charges to order, or atoms to pair.", "The remaining notes are on the crystal's structure and ground state.", "r²SCAN leaves the 4f electron of trivalent Ce at the Fermi level, which can make an insulator a metal. A partly filled 4f shell has several states in r²SCAN, and a calculation can end in one that is up to 0.1 eV per atom above the lowest.", "r²SCAN can give a metal moments that are too large, or that the real one lacks, and can choose the wrong order."], "values": {"band_gap_eV": 0.0}, "structure": {"cell": {"a": 6.798, "b": 11.946, "c": 6.539, "beta": 109.15}, "sites": [["Li", "2a", 0, 0, 0], ["Li", "4g", 0, 0.3593, 0], ["Ce", "4h", 0, 0.1695, 0.5], ["Hf", "2d", 0, 0.5, 0.5], ["S", "4i", 0.2688, 0, 0.7454], ["S", "8j", 0.2321, 0.3495, 0.7537]], "relaxed_in": "r²SCAN", "starting_structure": "a calculated one from the Alexandria database"}, "ground_state": {"method": "r²SCAN", "program": "dft", "energy_above_hull_meV_per_atom": 65, "band_gap_eV": 0.0, "band_gap_with_spin_orbit_eV": 0.0, "magnetic_order": "antiferromagnetic"}, "run_times": {"this_property": ["HSE06 single point with band energies, 2 runs (24 atoms, 32 k-points, bands at 10 k-points, spin-polarised): 49 min to 2.1 h each on 32 vCPUs (Intel Xeon).", "PBEsol+U single point, 2 runs (24 atoms, 9 k-points, spin-polarised): 57 s to 2.5 min each on 4 vCPUs (Intel Xeon).", "PBEsol+U single point (24 atoms, 9 k-points, spin-polarised): 9.3 min on 16 vCPUs (Intel Xeon).", "PBEsol+U search for the lowest filling of the orbitals (24 atoms, 9 k-points, spin-polarised, light settings): 1.9 min on 4 vCPUs (Intel Xeon).", "Together these used 97 vCPU-hours."]}}